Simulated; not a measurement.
{"step": "CHCHCHCCH* → CHCCH* + C2H2*", "face": "TaSi₂(10-12)", "about": "Part of a network of reactions for the thermal atomic layer deposition of TaSi2 on itself. The slab was cut from the crystal at rev-vdW-DF2's lattice (a = 4.800, c = 6.586 Å), and is 7.6 Å thick, with its lowest 52% of atoms held and Si outermost. In rev-vdW-DF2 it had the lowest surface energy of 24 endings of 6 low-index faces that aren't polar, each in its smallest cell, at chemical potentials midway between those of the film's equilibria with its two neighbouring solids. In rev-vdW-DF2's tests of this slab with Cl, CO and an adatom, a finer k-mesh than the energies' moved an energy of adsorption by up to 0.009 eV (0.6%), a wider cell (where the site was the same) by 0.01 eV (0.7%), and more held layers by 0.06 eV (3.8%), where the percentages are of those energies' mean size.", "method": "Plane-wave PAW DFT in our DFT code. rev-vdW-DF2 made the structures and vibrations, from starts that learned potentials proposed, and r²SCAN+rVV10, optB88-vdW and RPBE are single points on those structures. optB88-vdW is close kin to rev-vdW-DF2, so their agreement shows little, and RPBE has no dispersion, so it binds large fragments too weakly. A star marks what is adsorbed. Each fragment is alone in its cell on a clean face, where a film that grows is crowded and rough. Energies are electronic, with no zero-point energy unless they say so. The slab is Ta27Si60, with its lowest 45 atoms held, in a cell of 1.53 nm² by 25 Å, with a dipole correction. Its k-mesh is 2×2 shifted for structures and 3×3 shifted for energies, which are extrapolated from a Gaussian smearing of 0.2 eV. Each energy had a search for lower electronic states. rev-vdW-DF2's also tested for a magnet, and the other methods have spin only where it found one. Wavenumbers are with the slab held still, so by the reduced mass the stretch of a bond to one of its atoms is too low, by up to about half where that atom is much the lighter. Reactants and products are each at their lowest found, and apart, from runs that aren't among those timed here. Atoms count as bonded within 1.22 times the sum of their covalent radii plus 0.1 Å, and hollows of different stacking aren't told apart.", "search": "The learned potential PET-MAD began 18 scans and 40 guesses with the bonds half made, and refined the lowest, which it also tried at 24 other places. Another learned potential climbed from 32 copies of the lowest tops. DFT tried 2 of the lowest paths, and a lower one may exist. Moves between sites and conformers are taken to be faster than the step. One calculator jumped between all these structures, which is the likely cause of any warning on its trajectory's energy.", "known_errors": ["Against 15 barriers of small molecules on Ru, Rh, Ir and NiAl, derived from measurements (three are those of functionals that match molecular beams, one of them RPBE), the mean absolute error was 0.41 eV (46% of the mean size) in rev-vdW-DF2, 0.50 (55%) in r²SCAN+rVV10, 0.35 (39%) in optB88-vdW and 0.16 (18%) in RPBE. On average rev-vdW-DF2 put the 7 from the gas 0.56 eV (77%) too low, the 5 splittings on the surface 0.29 eV (31%) too low and the 3 recombinations 0.28 eV (22%) too high. In rev-vdW-DF2, 29 differences between them of over 0.2 eV (0.87 on average) were 58% off, and 86% had the right sign. So rev-vdW-DF2 missed our pass mark (0.2 eV and 25%, with differences under 50% off and 85% right in sign). RPBE met it. Trends between faces are barely tested. No measured case had a halogen, a precursor or a large ligand, or was on Mo or a silicide.", "A random 162 steps were searched again on PET-MAD alone, about three times as hard and from another seed. In rev-vdW-DF2 its top was over 0.1 eV lower (about 14% of a typical barrier) in 24, and that much higher in 11. Only 10 of the lower ones were converged saddles that lead to the products, and those were at most 0.5 eV lower.", "As a test of the program alone, VASP made r²SCAN+rVV10 single points on the same structures for 1099 steps of smaller fragments without spin. Its barriers differed from our DFT code's by a mean 0.004 eV (0.6% of their mean size), and by at most 0.03."], "outcome": "The top is a saddle that was converged on DFT's forces, with a negative curvature along its mode. DFT relaxations from its two sides gave the structures before and after it. Those could stop at 0.05 eV/Å, so either may be a shelf and no true minimum.", "top_above_the_reactants_eV": {"rev-vdW-DF2": 0.94, "r²SCAN+rVV10": 0.99, "optB88-vdW": 1.02, "RPBE": 1.12, "range": "0.18 eV, 18% of their mean size (0.08 eV without RPBE)"}, "reaction_energy_eV": {"rev-vdW-DF2": -0.31, "r²SCAN+rVV10": -0.37, "optB88-vdW": -0.29, "RPBE": -0.15, "range": "0.22 eV, 79% of their mean size (0.08 eV without RPBE)", "signs": "agree"}, "rates": {"about": "By transition-state theory, at kT/h over the highest in free energy of the top and the two sides, with no tunnelling, diffusion or count of equivalent paths. Where two fragments meet, a constant is per site, and is to be multiplied by both coverages. The adsorbate's atoms vibrate harmonically on a rigid slab, with imaginary modes and those under 50 cm⁻¹ raised to that, which understates the entropy of what is loosely bound.", "°C": [200, 300, 400], "forward": {"rev-vdW-DF2_zero_point_change_to_the_top_eV": -0.07, "rev-vdW-DF2_prefactor_over_the_top_at_300_°C_per_s": "2.4e+12", "log10_rate_constant_per_s": {"rev-vdW-DF2": [3.1, 4.8, 5.9], "r²SCAN+rVV10": [2.6, 4.3, 5.5], "optB88-vdW": [2.2, 4.0, 5.2], "RPBE": [1.2, 3.2, 4.5], "range": [1.9, 1.6, 1.4], "range_without_RPBE": [0.9, 0.8, 0.7]}}, "backward": {"rev-vdW-DF2_zero_point_change_to_the_top_eV": 0.0, "rev-vdW-DF2_prefactor_over_the_top_at_300_°C_per_s": "3.0e+12", "log10_rate_constant_per_s": {"rev-vdW-DF2": [-0.7, 1.6, 3.2], "r²SCAN+rVV10": [-1.9, 0.6, 2.4], "optB88-vdW": [-1.5, 0.9, 2.7], "RPBE": [-0.9, 1.4, 3.1], "range": [1.2, 1.0, 0.8], "range_without_RPBE": [1.2, 1.0, 0.8]}}}, "in_rev-vdW-DF2": {"apart": {"CHCHCHCCH*": "C to 1 Si and 1 Ta (×3)", "C2H2*": "C to 1 Si and 1 Ta (×2)", "CHCCH*": "C to 1 Si and 1 Ta (×2); C to 2 Ta"}, "along_the_path": {"before": {"eV_against_the_top_on_the_structures_mesh": -0.58, "parting_C4–C6_Å": 1.47, "bonded": "C to 1 Si and 1 Ta (×3); C to 1 Ta (×2)"}, "top": {"eV_against_the_top_on_the_structures_mesh": 0.0, "parting_C4–C6_Å": 1.97, "bonded": "C to 1 Si and 1 Ta (×4); C to 2 Ta"}, "after": {"eV_against_the_top_on_the_structures_mesh": -0.14, "parting_C4–C6_Å": 2.48, "bonded": "C to 1 Si and 1 Ta (×4); C to 2 Ta"}}, "at_the_top": {"bonds_to_the_slab_Å": {"C1–Si(s)": [1.87], "C1–Ta(s)": [2.38], "C3–Si(s)": [1.9], "C3–Ta(s)": [2.24], "C4–Ta(s)": [2.35, 2.47], "C6–Si(s)": [1.97], "C6–Ta(s)": [2.37], "C8–Si(s)": [1.83], "C8–Ta(s)": [2.31]}, "own_bonds_Å": {"C1–H2": 1.1, "C1–C3": 1.42, "C3–C4": 1.45, "C4–H5": 1.1, "C6–H7": 1.1, "C6–C8": 1.45, "C8–H9": 1.1}, "bader_charge_e": -3.62, "bader_charges_e": {"C1": -0.9, "H2": 0.05, "C3": -0.82, "C4": -0.42, "H5": 0.04, "C6": -0.69, "H7": 0.08, "C8": -1.01, "H9": 0.05}, "work_function_eV": {"clean": 4.94, "with_it": 4.49}, "d_band_centre_of_the_bonded_atoms_when_clean_eV": 0.62, "largest_move_of_a_slab_atom_Å": 0.72, "wavenumbers_cm-1": "221i 273 325 334 408 411 469 508 514 564 631 658 728 739 793 865 1027 1047 1072 1104 1150 1205 1332 2967 3003 3009 3014", "structure_Å": "C1 0.00 0.00 0.83; H2 -0.96 0.11 1.35; C3 0.71 -1.23 0.88; C4 0.19 -2.57 0.95; H5 -0.62 -2.85 1.63; C6 1.94 -3.36 1.41; H7 1.73 -3.07 2.45; C8 2.17 -4.78 1.22; H9 1.70 -5.46 1.93; Ta(s) -0.25 -1.32 -1.14; Si(s) 0.64 1.34 -0.31; Si(s) 2.47 -1.74 0.42; Ta(s) 1.04 -4.05 -0.66; Si(s) 3.31 -5.46 -0.05"}}, "notes_on_the_results": {"doubts": ["CHCCH* moves an atom of the slab by 1.07 Å, so it doesn't simply lie on the face as that was cut."]}, "run_times": ["a search for a fragment's poses with the learned potential PET-MAD (96 atoms): 1,014 s on 16 vCPUs (Intel Xeon).", "a search for a step's saddles with the learned potential PET-MAD (96 atoms): 995 s on 16 vCPUs (AMD EPYC).", "rev-vdW-DF2 search for a saddle and its ends in our DFT code, with the learned potential PET-MAD choosing the steps (96 atoms): 2,090 s on 16 vCPUs (Intel Xeon).", "rev-vdW-DF2 relaxation of a slab in our DFT code (87 atoms): 36 s on 16 vCPUs (AMD EPYC).", "rev-vdW-DF2 single point on a slab in our DFT code, with a search for lower electronic states, 3 runs (87 to 96 atoms): 24 to 328 s each on 16 vCPUs (AMD EPYC).", "r²SCAN+rVV10 single point on a slab in our DFT code, with a search for lower electronic states, 2 runs (87 to 96 atoms): 135 to 174 s each on 16 vCPUs (AMD EPYC).", "optB88-vdW single point on a slab in our DFT code, with a search for lower electronic states, 2 runs (87 to 96 atoms): 43 to 218 s each on 16 vCPUs (AMD EPYC, Intel Xeon).", "RPBE single point on a slab in our DFT code, with a search for lower electronic states, 2 runs (87 to 96 atoms): 48 to 55 s each on 16 vCPUs (AMD EPYC).", "searches for saddles and their ends with a learned potential, and not DFT (96 atoms): 25 s on one shared H100.", "rev-vdW-DF2 force constants of an adsorbate by finite differences in our DFT code, 2 runs (96 atoms): 471 to 832 s each on 16 vCPUs (AMD EPYC, Intel Xeon)."]}